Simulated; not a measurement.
{"material": "A free film of monoclinic (P2₁/c) ZrO2 with (010) faces, 6 layers of cations thick, at its crystal's own lattice, with 2 × (O replaced by NH) on each face of the cell", "series": ["A free film of monoclinic (P2₁/c) ZrO2 with (010) faces, 6 layers of cations thick, at its crystal's own lattice, with both faces ended alike. What changes is the ending.", "A free film of ZrO2 with faces that come from the fluorite cube's {100}, 6 layers of cations thick, at its crystal's own lattice, with 2 × (O replaced by NH) on each face of the cell. What changes is the phase and its face.", "A free film of a compound in the phase monoclinic (P2₁/c) with (010) faces, 6 layers of cations thick, at its crystal's own lattice, with 2 × (O replaced by NH) on each face of the cell. What changes is the compound.", "A free film of monoclinic (P2₁/c) ZrO2 with (010) faces, 6 layers of cations thick, at its crystal's own lattice, with n × (O replaced by NH) on each face of the cell. What changes is the number n."], "method": "Plane-wave PAW DFT in VASP 6.6.1, with static nuclei and a 600 eV cutoff, on a neutral periodic film of Zr12O20N4H4 with 14 Å of vacuum and a dipole correction. It was cut from the crystal's r²SCAN+rVV10 structure (indexed on a cell of 5.130, 5.234 and 5.291 Å at 90.0°, 99.1° and 90.0°), with a face of 5.130 × 5.291 Å at 80.9°. Energies are on a 2×2 k-mesh that is shifted off Γ. Levels are on a 2×2 one with Γ, which can miss a band's edge, and so are HSE06's energies, as differences from r²SCAN+rVV10's. One-shot HSE06 is HSE06's energy and levels on r²SCAN+rVV10's orbitals, without self-consistency. There is no vibrational energy, substrate or electrode. The learned potential PET-MAD, with an electrostatic term of ours, relaxed 991 arrangements of a face on 1 cut of the crystal, with the inside held, and then 20 whole films. It also relaxed 3 starts made from the forms that like films take at another thickness or strain, in a smaller cell or in a like compound. With steps from PET-MAD, r²SCAN+rVV10 relaxed 2 structures, and this is the lowest that keeps the phase. The others ended +0.09 eV from it. No larger cell was searched, and no other phase unless this film or a like one fell into it. Every atom was free, with no symmetry. The other functionals' values are single points on that structure and on its crystal's. By our own marks, a film keeps its phase if at most a twentieth of its middle layers' bonds break, as few are new, and as vectors they lie within 0.42 Å of the crystal's on average. A bond that moves by over 1.2 Å counts as broken.", "known_errors": ["We have no measured energy for this sort of ending.", "The crystals' ionisation energies in HSE06, one-shot or self-consistent, against 9 from photoemission on oxides and GaN: 7% off on average (our mark is 10%), and 3 are too large in size; the changes between them are 71% off (mark 50%), and 24 of 27 go the right way. This missed our marks.", "A search with twice the effort, from another seed, found a lower form, by over 0.02 J/m², in 3 of 34 films with an ending or moved ions that keep their phase. The largest gain was 0.09 J/m², or 8% of their mean surface energy.", "The records give the forms so found, but a film with no such start may have missed as much.", "With hydrogen on the faces, the levels depend on which of several nearly tied arrangements is lowest. In 33 of our first 94 watered films with several forms, those within 0.1 eV of each other differed by over 0.5 eV in the vacuum's step, and by up to 1.9 eV, or 30% of an ionisation energy.", "In PBEsol, Quantum ESPRESSO's energies for each area differ from VASP's by 1.1% on average, in 82 of our bare films.", "On average over the 319 of our bare ZrO2 films that had both, one-shot HSE06 differs from self-consistent HSE06 by 0.2% in the energy for each area, +0.05 eV (+0.6%) in the ionisation energy and +0.12 eV (+2.4%) in the gap."], "thickness_at_the_crystal's_density_nm": 1.57, "r²SCAN+rVV10_phase": "Of the 42 bonds that its middle has as cut, it has broken 2, and it has made 0 new. As vectors they lie 0.22 Å from the crystal's. The coordination there is 6.7. So it keeps its phase.", "energies": {"about": "The film's energy over that of its crystal and the gases, for the area of its two faces, so it's their mean. The cell takes up 4 NH3 and gives off 4 H2O, as free molecules at 0 K.", "surface_energy_J_per_m2": {"r²SCAN+rVV10": 2.892, "r²SCAN": 2.726, "PBEsol": 2.499, "LDA": 2.725, "one-shot HSE06": 2.512, "HSE06": 2.515, "spread_as_percent_of_the_main_value": 14}, "the_compound's_usual_phase": "monoclinic (P2₁/c)", "the_film's_energy_over_that_phase's_crystal_and_the_gases_meV_per_cation": {"r²SCAN+rVV10": 806.3, "r²SCAN": 759.8, "PBEsol": 696.6, "LDA": 759.7, "one-shot HSE06": 700.4, "HSE06": 701.2}, "coverage": "7.46 × (O replaced by NH) per nm²", "energy_of_the_change_from_the_bare_film_eV": {"for": "each (O replaced by NH)", "r²SCAN+rVV10": 1.079, "r²SCAN": 1.119, "PBEsol": 0.977, "LDA": 0.958, "one-shot HSE06": 1.018, "HSE06": 1.019, "methods_agree_on_the_sign": "yes"}}, "r²SCAN+rVV10_stress": {"about": "The film's stress beyond its crystal's, as the mean of its two faces. It's positive where a face would shrink, and x is along the cell's first axis.", "surface_stress_N_per_m": {"xx": -1.47, "yy": 1.9, "xy": 1.26}}, "levels_eV": {"the_top's_vacuum_over_the_bottom's": {"r²SCAN+rVV10": 0.0, "r²SCAN": 0.0, "PBEsol": 0.0, "LDA": 0.0, "HSE06": 0.0}, "about_the_edges": "Against the vacuum beside each face. The film's own edges are its last filled and first empty levels, wherever in the film they lie. The crystal's edges are those of the bulk, placed by the mean potential at the middle layers' cations, so they leave out surface states and confinement.", "the_film's_own_edges": {"r²SCAN+rVV10": {"top": {"ionisation_energy": 5.95, "electron_affinity": 2.01}, "bottom": {"ionisation_energy": 5.95, "electron_affinity": 2.01}, "gap": 3.94}, "one-shot HSE06": {"top": {"ionisation_energy": 6.58, "electron_affinity": 1.56}, "bottom": {"ionisation_energy": 6.58, "electron_affinity": 1.56}, "gap": 5.03}, "HSE06": {"top": {"ionisation_energy": 6.51, "electron_affinity": 1.57}, "bottom": {"ionisation_energy": 6.51, "electron_affinity": 1.57}, "gap": 4.94}}, "the_crystal's_edges": {"r²SCAN+rVV10": {"top": {"ionisation_energy": 5.94, "electron_affinity": 1.8}, "bottom": {"ionisation_energy": 5.95, "electron_affinity": 1.8}, "gap": 4.14}, "one-shot HSE06": {"top": {"ionisation_energy": 6.67, "electron_affinity": 1.36}, "bottom": {"ionisation_energy": 6.68, "electron_affinity": 1.36}, "gap": 5.31}, "HSE06": {"top": {"ionisation_energy": 6.59, "electron_affinity": 1.37}, "bottom": {"ionisation_energy": 6.59, "electron_affinity": 1.37}, "gap": 5.22}}, "change_in_the_crystal's_ionisation_energy_from_the_bare_film_as_the_faces'_mean": {"r²SCAN+rVV10": -2.13, "one-shot HSE06": -2.13, "HSE06": -2.24, "methods_agree_on_the_sign": "yes"}}, "r²SCAN+rVV10_structure": {"about": "Coordinations are Hoppe's effective ones, with their weighted bond lengths. An anion's charge is Bader's, with its hydrogens'. A face's anions are those down to 1.2 Å under its outer layer of cations.", "space_group_within_0.05_A": "Pc", "its_cut_leaves_two_like_faces": true, "the_crystal": {"coordination": 6.7, "bond_A": 2.143, "bader_charge_e": 2.67, "anions": ["4 O on 3 cations at 2.10 Å, -1.31 e", "4 O on 4 cations at 2.21 Å, -1.36 e"]}, "layers_of_cations_from_the_top": {"coordination": [5.5, 6.7, 6.7, 6.7, 6.7, 5.5], "bond_A": [2.125, 2.163, 2.14, 2.14, 2.163, 2.125], "bader_charge_e": [2.56, 2.63, 2.67, 2.67, 2.63, 2.56]}, "spacings_between_them_A": [2.29, 2.656, 2.604, 2.656, 2.29], "their_changes_from_the_crystal's_percent": [-12.5, 1.5, -0.5, 1.5, -12.5], "each_face's_anions_and_any_foreign_ones_inside": {"top": ["1 N on 4 cations at 2.18 Å, -1.70 e", "1 NH2 on 2 cations at 2.31 Å, -0.66 e", "1 O on 2 cations at 2.00 Å, -1.28 e", "1 O on 4 cations at 2.24 Å, -1.39 e"], "bottom": ["1 N on 4 cations at 2.18 Å, -1.70 e", "1 NH2 on 2 cations at 2.31 Å, -0.66 e", "1 O on 2 cations at 2.00 Å, -1.28 e", "1 O on 4 cations at 2.24 Å, -1.39 e"]}, "cell_A": [[5.13, 0.0, 0.0], [0.84, 5.224, 0.0], [0.0, 0.0, 30.9]], "fractional_positions": {"H": "0.4162 0.4464 0.7739; 0.6308 0.6334 0.7647; 0.6299 0.1325 0.2350; 0.4151 0.9453 0.2261", "N": "0.5106 0.5249 0.7495; 0.4959 0.0056 0.6783; 0.4959 0.5054 0.3216; 0.5100 0.0243 0.2504", "O": "0.9916 0.9971 0.7407; 0.9966 0.5061 0.6798; 0.5020 0.5028 0.6593; 0.9941 0.0232 0.6542; 0.0949 0.6242 0.5991; 0.5397 0.0195 0.5890; 0.5946 0.5282 0.5777; 0.0638 0.1520 0.5721; 0.9298 0.8463 0.5154; 0.4447 0.0343 0.5015; 0.4447 0.5343 0.4984; 0.9298 0.3463 0.4845; 0.0638 0.6520 0.4277; 0.5946 0.0281 0.4222; 0.5397 0.5194 0.4109; 0.0948 0.1241 0.4008; 0.9941 0.5231 0.3457; 0.5020 0.0027 0.3406; 0.9966 0.0060 0.3201; 0.9916 0.4970 0.2592", "Zr": "0.7503 0.2353 0.7026; 0.2406 0.7757 0.7016; 0.7392 0.7422 0.6293; 0.2538 0.2645 0.6268; 0.2813 0.7987 0.5491; 0.7264 0.2306 0.5351; 0.7264 0.7305 0.4648; 0.2813 0.2987 0.4508; 0.2538 0.7644 0.3731; 0.7391 0.2421 0.3706; 0.2406 0.2756 0.2982; 0.7503 0.7352 0.2973"}}, "run_times": ["a crystal's r²SCAN+rVV10 relaxation in VASP, with steps from PET-MAD, 10 runs (12 to 24 atoms): 274 to 1,537 s each on 16 vCPUs (AMD EPYC, Intel Xeon).", "a search of the faces with the learned potential PET-MAD, 5 runs (36 to 40 atoms): 97 to 341 s each on 16 vCPUs (AMD EPYC, Intel Xeon).", "a film's r²SCAN+rVV10 relaxation in VASP, with steps from PET-MAD, 3 runs (36 to 40 atoms): 477 to 1,162 s each on 16 vCPUs (AMD EPYC, Intel Xeon).", "relaxations with the learned potential PET-MAD, 4 runs (36 to 40 atoms): 27 to 37 s each on 8 vCPUs (AMD EPYC, Intel Xeon).", "a film's single points in VASP, in r²SCAN+rVV10, r²SCAN, PBEsol and the LDA, with Bader's charges by critic2, 2 runs (36 to 40 atoms): 552 to 855 s each on 16 vCPUs (AMD EPYC, Intel Xeon).", "a film's one-shot HSE06 single point in VASP, after one in r²SCAN+rVV10, 2 runs (36 to 40 atoms): 327 to 336 s each on 16 vCPUs (AMD EPYC, Intel Xeon).", "a film's HSE06 single point in VASP, after one in r²SCAN+rVV10, 2 runs (36 to 40 atoms): 2,090 to 2,713 s each on 32 vCPUs (AMD EPYC).", "a crystal's single points in VASP, in r²SCAN+rVV10, r²SCAN, PBEsol and the LDA, with Bader's charges by critic2 (12 atoms): 173 s on 8 vCPUs (AMD EPYC).", "a crystal's one-shot HSE06 single point in VASP, after one in r²SCAN+rVV10, 2 runs (12 atoms): 112 to 197 s each on 8 vCPUs (AMD EPYC).", "a crystal's HSE06 single point in VASP, after one in r²SCAN+rVV10 (12 atoms): 1,066 s on 16 vCPUs (AMD EPYC).", "a crystal's single points in VASP, in r²SCAN+rVV10, r²SCAN, PBEsol and the LDA, with Bader's charges by critic2 (12 atoms): 179 s on 16 vCPUs (AMD EPYC).", "a crystal's HSE06 single point in VASP, after one in r²SCAN+rVV10 (12 atoms): 1,148 s on 32 vCPUs (AMD EPYC).", "a crystal's r²SCAN+rVV10 relaxation in VASP, with steps from PET-MAD, 2 runs (12 atoms): 330 to 446 s each on 8 vCPUs (Intel Xeon).", "a molecule's r²SCAN+rVV10 relaxation in VASP, and its single points in the other functionals, 2 runs (3 to 4 atoms): 344 to 457 s each on 16 vCPUs (AMD EPYC, Intel Xeon)."]}